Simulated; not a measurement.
{"formula": "Ni8Ga2Al", "space_group": "Immm", "property": "relaxed structure and formation energy", "method": {"name": "r²SCAN", "program": "dft", "known_error": "On magnetic metals in our tests, it missed measured formation enthalpies by 0.08 eV per atom and volumes by 2% on average. Its competing phases and elements may have used any of our builds. Put on one zero, their energies agreed within 0.13 meV per atom in nine of ten, but about one magnetic run in fifty ended in another state."}, "notes": ["A learned potential took the relaxation's first steps, and DFT finished it. No distortion of lower symmetry was looked for, except any that an order of spins or orbitals brings, so the crystal may be unstable against one.", "The hull is built from a list of measured and predicted phases of these elements, in the same method. Most of those were relaxed by a learned potential and then loosely by DFT, which in a few left the potential's cell as it was.", "In our tests the cohesive energies of 22 transition metals missed by 0.4 eV per atom on average, and a compound carries its elements' errors in proportion.", "The states at the Fermi level are averaged over about 0.1 eV.", "A label such as Ni1 counts that element's sites, in the structure's order.", "The formation energy is relative to ferromagnetic fcc Ni, α-Ga and fcc Al.", "Our list of phases has no other structure of this formula, so none was compared."], "caution": "Some of these results are doubtful; see the notes after them.", "values": {"formation_energy_eV_per_atom": -0.241, "energy_above_hull_meV_per_atom": 106, "cohesive_energy_eV_per_atom": 4.47, "band_gap_eV": 0.0, "states_at_fermi_level_per_eV_per_atom": 0.77, "unenhanced_sommerfeld_coefficient_mJ_per_K2_per_mol_of_atoms": 1.82, "density_g_per_cm3": 8.2, "volume_Å3_per_atom": 11.71, "magnetic_order": "ferromagnetic", "kind_of_order_is_decided_in_this_method": true, "net_moment_μB_per_formula_unit": 2.03, "dimensions_of_bonding": 3, "is_polar": false, "nearest_neighbours_Å": {"Ni–Ga": 2.42, "Ni–Al": 2.47, "Ni–Ni": 2.47}, "neighbours": {"Ni1": "2 Ga at 2.42 Å, 6 Ni (2 at 2.47 and 4 at 2.52 Å) and 2 Al at 2.49 Å", "Ni2": "8 Ni at 2.47 Å, 2 Al at 2.50 Å and 2 Ga at 2.56 Å [cuboctahedron]", "Ni3": "3 Ga (2 at 2.43 and 1 at 2.49 Å), 1 Al at 2.47 Å and 7 Ni (3 at 2.47, 2 at 2.52 and 2 at 2.54 Å)", "Ga": "10 Ni at 2.42 to 2.56 Å", "Al": "12 Ni (4 at 2.47, 4 at 2.49 and 4 at 2.50 Å) [cuboctahedron]"}, "shortest_distances_of_other_pairs_Å": {"Ga–Ga": 3.57, "Al–Al": 3.57, "Ga–Al": 3.59}, "lowest_mixture_of_other_formulas": [{"formula": "Ni6GaAl", "space_group": "P4/mmm", "share_of_atoms": 0.727, "formation_energy_eV_per_atom": -0.352, "structure_is_from": "the Materials Project"}, {"formula": "Ni2Ga", "space_group": "Pmma", "share_of_atoms": 0.273, "formation_energy_eV_per_atom": -0.333, "structure_is_by_analogy": true}], "energy_above_that_mixture_meV_per_atom": 106}, "structure": {"cell": {"a": 3.568, "b": 6.72, "c": 10.745}, "sites": [["Ni", "4g", 0, 0.258, 0], ["Ni", "4i", 0, 0, 0.1633], ["Ni", "8l", 0, 0.246, 0.3343], ["Ga", "4j", 0.5, 0, 0.3338], ["Al", "2b", 0, 0.5, 0.5]], "relaxed_in": "r²SCAN", "before_relaxation": {"source": "a calculated one from the Alexandria database", "space_group": "Immm", "cell": {"a": 3.615, "b": 6.753, "c": 10.904}, "sites": [["Ni", "4g", 0, 0.2623, 0], ["Ni", "4i", 0, 0, 0.1619], ["Ni", "8l", 0, 0.2442, 0.3349], ["Ga", "4j", 0.5, 0, 0.3314], ["Al", "2b", 0, 0.5, 0.5]]}}, "notes_on_the_results": {"notes": ["DFT often gives a metal weak moments that the real one lacks, so this one's may not be real."]}, "run_times": {"relaxation_and_ground_state": ["The learned potential PET-OMat, first guess at the structure, which DFT may not use (11 atoms): 7 s on 4 vCPUs (AMD EPYC).", "r²SCAN single point, 2 runs (11 atoms): 16 s (80 k-points, spin-polarised) and 22 s (432 k-points, light settings) on 4 vCPUs (Intel Xeon).", "r²SCAN single point, 20 runs (spin-polarised): from 11 s (11 atoms, 400 k-points, light settings) to 62 s (22 atoms, 216 k-points, light settings) on 16 vCPUs, summing to 11 min.", "r²SCAN relaxation (11 atoms, 300 k-points, spin-polarised, 7 steps): 37 s on 16 vCPUs (Intel Xeon).", "r²SCAN single point (11 atoms, 432 k-points, spin-polarised, light settings): 5.1 min on 16 vCPUs (Intel Xeon).", "r²SCAN single point with band energies (11 atoms, 720 k-points, bands at 260 k-points, spin-polarised): 1.9 min on 16 vCPUs (Intel Xeon).", "Together these used 4.9 vCPU-hours."]}}